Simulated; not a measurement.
{"formula": "NiAsSe", "space_group": "P2_13", "property": "orbital make-up of the electronic states", "method": {"name": "r²SCAN, with Löwdin's projections of the states", "program": "our DFT code", "known_error": "In our tests on 61 crystals, our DFT code and VASP agreed within 0.05 eV on a centre and 1 point on a share nine times in ten, but another choice of orbitals often changes a share by 10 to 60% of itself, and typically moves a centre by 0.1 eV, or by 0.3 for an early metal's d and 0.7 for a metal's p."}, "notes": ["Our DFT code projects the states on free atoms' orbitals, made orthogonal by Löwdin's method, and our own script averages over energy, so counts and shares are approximate.", "A shell's centre is the mean energy of the middle 80% of its filled states, over all its element's atoms, and its marks are the means around their 10% and 90% points. Its count includes its share of the bonds, so a formally empty shell has one too.", "Energies are from the Fermi level, and states are counted down to −12 eV, or −17 for As 4s, As 4p and Se 4p. A shell may have gaps between its marks, so its centre is a mean and needn't be a level. Weight in a distant band can pull a mark far out, and the centre too.", "Densities of states are of both spins, and are converged to about 5%, except beside narrow peaks and in dips. Those at the Fermi level are averaged over about 0.1 eV, so beside a steep edge they take in its tail.", "The rest of the states lies in shells that aren't named, such as most elements' outer s, or in no orbital, as between the atoms. Most metals' empty p shells aren't projected on, so their neighbours' counts and shares take in part of that weight.", "These states are calculated without spin–orbit coupling, which would split Se 4p."], "values": {"filled_shells": {"Ni 3d": {"electrons_per_atom": 8.8, "centre_eV": -2.54, "lower_mark_eV": -4.2, "upper_mark_eV": -1.4}, "As 4s": {"electrons_per_atom": 1.8, "centre_eV": -11.15, "lower_mark_eV": -14.0, "upper_mark_eV": -5.6}, "As 4p": {"electrons_per_atom": 3.3, "centre_eV": -4.03, "lower_mark_eV": -8.1, "upper_mark_eV": -1.5}, "Se 4p": {"electrons_per_atom": 4.4, "centre_eV": -4.35, "lower_mark_eV": -7.5, "upper_mark_eV": -1.5}}, "states_at_the_fermi_level_per_eV_per_atom": 0.52, "mean_states_per_eV_per_atom_in_ranges_from_the_fermi_level": {"−1.5 to 0 eV": 0.31, "−0.3 to 0 eV": 0.59, "0 to 0.3 eV": 0.44, "0 to 1.5 eV": 0.49}, "shares_at_the_fermi_level_percent": {"Ni 3d": 50, "Se 4p": 25, "As 4p": 16, "As 4s": 5, "the rest": 4}, "states_at_the_fermi_level_per_eV_per_atom_of_its_element": {"Ni 3d": 0.78, "As 4s": 0.084, "As 4p": 0.25, "Se 4p": 0.39}}, "structure": {"cell": {"a": 5.843}, "sites": [["Ni", "4a", 0.0041, 0.0041, 0.0041], ["As", "4a", 0.6218, 0.6218, 0.6218], ["Se", "4a", 0.3795, 0.3795, 0.3795]], "relaxed_in": "r²SCAN", "starting_structure": "a measured one from the Crystallography Open Database"}, "ground_state": {"method": "r²SCAN", "program": "our DFT code", "energy_above_hull_meV_per_atom": 0, "magnetic_order": "none"}, "notes_on_the_results": {"notes": ["Within 1.5 eV of the Fermi level the density of states, per eV and atom and averaged over about 0.1 eV, is highest (0.75) at +1.10 eV. Unaveraged, it is under 0.002, as in a gap or a very light band, from about −1.07 to −0.77 eV."]}, "run_times": {"this_property": ["Our DFT code, r²SCAN single point with density of states (12 atoms, 6×6×6 k-mesh, 11×11×11 k-mesh for the density of states): 24 s on 16 vCPUs (AMD EPYC)."]}}